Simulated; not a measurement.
{"material": "amorphous Hf₅₁Si₂₄Y₁₉La₆ oxide", "nominal_atomic_percent": {"Hf": 17.74, "La": 2.09, "O": 65.22, "Si": 8.35, "Y": 6.61}, "how_its_cells_were_made": "The learned potential PET-MAD-S 1.6 cooled 6 melts of about 100 atoms (starting temperature 4100 to 4500 K) at 90 to 98 K/ps, with its pressure corrected to DFT's, to 45% of their starting temperature, and then to 300 K in a few ps. VASP, in r²SCAN+rVV10 without spin, then relaxed each glass's atoms and volume at 0 K. Springs kept the hot anions from pairing. So fast a quench leaves more disorder than a real glass has, and the composition may really crystallise or unmix.", "cell": "Number 1 of 6. One cell's values scatter about the glass's.", "atoms_in_the_cell": {"Hf": 18, "La": 2, "O": 64, "Si": 8, "Y": 6}, "structure": {"method": "A learned potential's quench, last relaxed in r²SCAN+rVV10 by our DFT code.", "cubic_cell_side_angstrom": 10.672, "positions_angstrom": {"Hf": [[2.12, 8.33, 9.35], [7.49, 8.9, 9.05], [10.57, 9.88, 0.25], [8.13, 1.13, 2.42], [1.76, 5.8, 7.46], [6.56, 3.79, 7.24], [2.01, 2.45, 5.14], [4.29, 8.21, 7.18], [1.9, 10.16, 6.75], [6.67, 3.95, 0.47], [4.7, 1.06, 7.87], [6.67, 3.87, 3.55], [0.79, 1.88, 2.13], [1.52, 7.41, 2.17], [0.79, 5.08, 10.53], [8.82, 6.86, 1.28], [4.0, 5.27, 5.01], [4.51, 5.29, 9.06]], "La": [[4.52, 1.14, 3.13], [5.3, 7.12, 1.65]], "O": [[1.25, 3.56, 3.05], [7.52, 2.5, 10.02], [8.94, 9.97, 9.8], [3.67, 3.22, 4.18], [7.5, 7.79, 2.61], [9.25, 7.64, 4.54], [1.85, 1.08, 3.68], [5.88, 0.13, 9.37], [8.44, 7.21, 10.08], [0.74, 9.8, 8.87], [2.53, 5.76, 3.55], [3.08, 2.08, 1.48], [7.3, 5.5, 1.58], [9.82, 0.71, 1.36], [0.09, 9.31, 6.12], [10.55, 5.87, 1.75], [0.9, 1.22, 6.92], [6.51, 0.43, 1.39], [3.97, 5.91, 7.09], [8.15, 10.08, 3.79], [8.64, 7.81, 7.53], [7.91, 3.05, 1.97], [10.03, 1.92, 9.19], [2.17, 4.54, 5.88], [7.01, 8.23, 5.3], [6.19, 8.79, 0.13], [0.09, 6.46, 6.26], [5.13, 10.03, 6.7], [1.71, 8.67, 0.57], [4.33, 7.46, 5.16], [4.83, 5.11, 0.39], [8.51, 3.6, 7.87], [0.11, 3.26, 5.45], [0.77, 6.79, 9.21], [9.32, 4.45, 10.21], [7.71, 10.1, 7.48], [5.16, 5.43, 3.28], [9.79, 1.85, 3.52], [8.83, 1.43, 5.93], [5.75, 4.23, 5.43], [5.43, 3.19, 1.94], [0.95, 7.62, 4.12], [2.18, 7.85, 7.21], [6.27, 1.82, 6.9], [3.35, 8.23, 2.76], [6.55, 4.97, 9.1], [7.53, 5.75, 6.59], [8.46, 3.87, 4.58], [3.27, 9.8, 8.25], [4.78, 3.37, 8.19], [1.09, 3.22, 0.33], [2.87, 9.55, 5.14], [3.92, 7.35, 9.23], [3.24, 1.37, 6.43], [3.27, 1.54, 9.47], [6.67, 1.79, 3.93], [0.36, 4.49, 8.26], [4.12, 10.51, 0.69], [5.19, 9.67, 3.82], [2.55, 4.69, 9.16], [6.17, 7.68, 7.74], [10.13, 8.43, 1.6], [1.48, 0.54, 0.52], [2.3, 6.0, 0.92]], "Si": [[5.71, 10.35, 0.22], [3.92, 8.74, 4.21], [7.99, 8.49, 3.98], [7.35, 7.33, 6.64], [8.89, 3.05, 9.37], [10.64, 7.88, 5.38], [9.4, 2.57, 4.96], [3.02, 0.99, 0.28]], "Y": [[1.4, 2.6, 8.69], [9.65, 0.25, 7.7], [9.15, 5.78, 8.27], [6.9, 0.14, 5.62], [3.34, 4.26, 2.05], [0.46, 5.16, 4.24]]}}, "density": {"method": "The volume that VASP's r²SCAN+rVV10 gave after the learned potential's quench.", "known_error": "It was 4% from the measured density (root mean square) in 45 oxide glasses and dense films.", "g_per_cm3": 7.2}, "thermal_conductivity": {"method": "Calculated by the harmonic theory of Allen and Feldman, in r²SCAN+rVV10 without spin, by our plane-wave PAW DFT code. That relaxed the cell's atoms again at its volume, to 0.003 eV/Å, and found its force constants by perturbation theory, at 500 eV and Γ. They were interpolated to 4×4×4 wavevectors, with the long-ranged forces of the Born charges. A mode's diffusivity sums its couplings to the others by the heat flux, and we gave that sum's delta function a Gaussian's standard deviation of 1.2 meV, which is four spacings of the lower half of the modes. The modes have Bose–Einstein statistics, and the structure is frozen at every temperature. Anharmonicity, the long free paths of sound waves, any electrons' heat and a film's interfaces are left out.", "known_error": "It usually reads low, and it failed its check on films. For about 55 bulk oxide glasses at room temperature, it gave a median 0.8 of the measured value, and 0.65 to 1.1 for eight in ten. About a quarter of those were measured as diffusivities, which we multiplied by our own heat capacities. For 19 oxide and nitride films the median was 0.8 too, but that range was 0.5 to 1.6, and it predicted the changes between one laboratory's films no better than assuming none. In–Zn and In–Ga–Zn oxides read 0.45 to 0.75, and no oxide of Hf or Zr could be checked. Other temperatures are nearly unchecked, and the cold values can be much lower still, as Si₃N₄'s was at 100 K.", "cautions": ["Some of these results are doubtful; see the notes after them."], "at_300_k_w_per_m_k": 0.758, "along_x_y_and_z_at_300_k_w_per_m_k": [0.823, 0.729, 0.721], "by_temperature_w_per_m_k": {"100 K": 0.374, "150 K": 0.518, "200 K": 0.625, "250 K": 0.702, "300 K": 0.758, "400 K": 0.828, "500 K": 0.867, "600 K": 0.892}, "notes_on_the_results": {"cautions": ["In this cell, some interpolated modes away from Γ are imaginary, and are left out."]}}, "dielectric_response": {"method": "Perturbation theory in r²SCAN+rVV10 by our DFT code, on a shifted 2×2×2 mesh, with the ions' part from the harmonic modes at Γ. One soft mode can dominate that part in a cell.", "known_error": "These weren't themselves checked against measurements. In 356 oxide cells both constants were a median 2% above those of a method in VASP, whose static constant erred by about 25% against measured oxides. That one was 1.6 to 1.8 times too high for five of nine films with much La or Zr, and only 0.4 to 0.6 of the four highest measured constants, those of Nb₂O₅, SrTa₂O₆, LaLuO₃ and a bismuth borate.", "electronic_dielectric_constant": 3.9, "static_dielectric_constant": 16.6, "mean_born_charges_e": {"Hf": 4.79, "La": 4.22, "O": -2.27, "Si": 3.5, "Y": 3.8}}, "run_times": ["r²SCAN+rVV10 relaxation, perturbation theory with a field and Allen–Feldman sums in our DFT code (98 atoms): 752 s on 16 vCPUs (AMD EPYC)."]}